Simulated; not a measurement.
{"formula": "MnF4", "space_group": "C2/c", "property": "band gap", "method": {"name": "HSE06, without phonons or spin–orbit coupling", "program": "dft", "known_error": "In our tests on 44 magnetic insulators of 3d metals, HSE06 missed the measured gap, mostly an edge of absorption, by 0.7 eV on average, and was usually too wide."}, "notes": ["HSE06's band edges were sought on its k-mesh, at points where the ground state's bands lie at or near their edges, and where its own levels pointed to a narrower gap. So a place that symmetry doesn't fix is usually taken from those bands, and is only rough.", "Excitations within a partly filled d shell can absorb light far below this gap.", "Coordinates of k are in the reciprocal axes of the conventional cell.", "The remaining notes are on the crystal's structure and ground state.", "r²SCAN+U+rVV10 can choose the wrong magnetic order, or give one to a crystal that really has none."], "values": {"band_gap_eV": 3.55, "gap_type": "indirect, but nearly direct", "valence_top_at": "zone-boundary point k = (0.5, 0.5, −0.5)", "conduction_bottom_at": "Γ", "least_direct_gap_eV": 3.56, "least_direct_gap_at": "near k = (0, 0.34, 0)", "sizes_of_the_largest_moments_within_atomic_spheres_μB": {"Mn": 2.39}}, "structure": {"cell": {"a": 14.159, "b": 9.477, "c": 6.969, "beta": 102.03}, "sites": [["Mn", "8f", 0.0019, 0.2564, 0.4975], ["Mn", "8f", 0.1889, 0.0019, 0.617], ["F", "4e", 0, 0.1775, 0.25], ["F", "4e", 0, 0.6804, 0.25], ["F", "8f", 0.0627, 0.3991, 0.1043], ["F", "8f", 0.0653, 0.0882, 0.6081], ["F", "8f", 0.1118, 0.3318, 0.5035], ["F", "8f", 0.1155, 0.1573, 0.0051], ["F", "8f", 0.1818, 0.0704, 0.3631], ["F", "8f", 0.2072, 0.4119, 0.8832], ["F", "8f", 0.2444, 0.1522, 0.7167]], "relaxed_in": "r²SCAN+U+rVV10 (U = 1.7 eV on Mn)", "starting_structure": "a guess, made by putting other elements into another crystal's structure, and relaxing or resizing it with learned potentials"}, "ground_state": {"method": "r²SCAN+U+rVV10", "program": "dft", "energy_above_hull_meV_per_atom": 12, "band_gap_eV": 1.98, "magnetic_order": "antiferromagnetic"}, "notes_on_the_results": {"notes": ["The remaining notes are on the crystal's structure and ground state.", "The crystal lies 12 meV per atom above another structure of this formula, one from the Materials Project in space group I4_1/a."]}, "run_times": {"this_property": ["HSE06 single point with band energies (40 atoms, 18 k-points, bands at 5 k-points, spin-polarised): 2.3 min on 32 vCPUs (Intel Xeon)."]}}